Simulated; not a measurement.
{"formula": "Sc3Pd2Zn7", "space_group": "R-3m", "property": "relaxed structure and formation energy", "method": {"name": "r²SCAN", "program": "dft", "known_error": "On alloys and other crystals with few anions or none in our tests, it missed measured formation enthalpies by 0.05 eV per atom and volumes by 1.5% on average. Its competing phases and elements may have used any of our builds. Put on one zero, their energies agreed within 0.13 meV per atom in nine of ten, but about one magnetic run in fifty ended in another state."}, "notes": ["A learned potential took the relaxation's first steps, and DFT finished it. No distortion of lower symmetry was looked for, except any that an order of spins or orbitals brings, so the crystal may be unstable against one.", "The hull is built from a list of measured and predicted phases of these elements, in the same method. Most of those were relaxed by a learned potential and then loosely by DFT, which in a few left the potential's cell as it was.", "In our tests the cohesive energies of 22 transition metals missed by 0.4 eV per atom on average, and a compound carries its elements' errors in proportion.", "The states at the Fermi level are averaged over about 0.1 eV.", "A label such as Sc1 counts that element's sites, in the structure's order.", "The formation energy is relative to hcp Sc (ferromagnetic in r²SCAN, unlike the real metal; the moments lower that metal by about 40 meV per Sc atom), fcc Pd (ferromagnetic in r²SCAN, unlike the real metal; the moments lower that metal by about 10 meV per Pd atom) and hcp Zn.", "Our list of phases has no other structure of this formula, so none was compared."], "values": {"formation_energy_eV_per_atom": -0.46, "energy_above_hull_meV_per_atom": 54, "cohesive_energy_eV_per_atom": 3.01, "band_gap_eV": 0.0, "states_at_fermi_level_per_eV_per_atom": 0.63, "unenhanced_sommerfeld_coefficient_mJ_per_K2_per_mol_of_atoms": 1.47, "density_g_per_cm3": 6.85, "volume_Å3_per_atom": 16.27, "magnetic_order": "none", "dimensions_of_bonding": 3, "is_polar": false, "nearest_neighbours_Å": {"Zn–Zn": 2.54, "Pd–Zn": 2.59, "Sc–Pd": 2.98, "Sc–Zn": 3.01}, "neighbours": {"Sc1": "6 Pd at 2.98 Å, 12 Zn at 3.35 Å and 2 Sc at 3.69 Å", "Sc2": "12 Zn (6 at 3.01, 3 at 3.02 and 3 at 3.03 Å) and 4 Sc (3 at 3.17 and 1 at 3.69 Å)", "Pd": "6 Zn (3 at 2.59 and 3 at 2.61 Å), 3 Sc at 2.98 Å and 3 Pd at 2.98 Å", "Zn1": "6 Zn at 2.59 Å and 6 Sc at 3.03 Å [icosahedron]", "Zn2": "5 Zn (2 at 2.54, 1 at 2.59 and 2 at 2.62 Å), 2 Pd at 2.59 and 2.61 Å and 5 Sc (2 at 3.01, 1 at 3.02 and 2 at 3.35 Å) [icosahedron]"}, "lowest_mixture_of_other_formulas": [{"formula": "ScZn3", "space_group": "Pnma", "share_of_atoms": 0.467, "formation_energy_eV_per_atom": -0.359, "structure_is_by_analogy": true}, {"formula": "ScPdZn", "space_group": "Cmcm", "share_of_atoms": 0.4, "formation_energy_eV_per_atom": -0.739, "structure_is_from": "the Materials Project"}, {"formula": "PdZn3", "space_group": "I4/mmm", "share_of_atoms": 0.133, "formation_energy_eV_per_atom": -0.376, "structure_is_from": "the Materials Project"}], "energy_above_that_mixture_meV_per_atom": 54}, "structure": {"cell": {"a": 5.16, "c": 25.393}, "sites": [["Sc", "3a", 0, 0, 0], ["Sc", "6c", 0, 0, 0.1453], ["Pd", "6c", 0, 0, 0.3344], ["Zn", "3b", 0, 0, 0.5], ["Zn", "18h", 0.1643, 0.8357, 0.2493]], "relaxed_in": "r²SCAN", "before_relaxation": {"source": "a calculated one from the Alexandria database", "space_group": "R-3m", "cell": {"a": 5.212, "c": 25.665}, "sites": [["Sc", "3a", 0, 0, 0], ["Sc", "6c", 0, 0, 0.1455], ["Pd", "6c", 0, 0, 0.3346], ["Zn", "3b", 0, 0, 0.5], ["Zn", "18h", 0.1641, 0.8359, 0.249]]}}, "notes_on_the_results": {"notes": ["No lower state came from starting with parallel or opposed spins. The first, coarse run had moments, which died in the relaxation."]}, "run_times": {"relaxation_and_ground_state": ["The learned potential PET-MAD, first guess at the structure, which DFT may not use (12 atoms): 17 s on 4 vCPUs (AMD EPYC).", "r²SCAN single point, 8 runs (12 atoms): from 11 s (49 k-points, spin-polarised) to 26 s (196 k-points, spin-polarised, light settings) on 4 vCPUs (AMD EPYC), summing to 2.5 min.", "r²SCAN single point, 4 runs (24 atoms, spin-polarised, light settings): from 12 s (98 k-points) to 33 s (100 k-points) on 16 vCPUs (AMD EPYC), summing to 92 s.", "r²SCAN relaxation, 3 runs (12 atoms): from 14 s (500 k-points, 4 steps) to 18 s (196 k-points, spin-polarised, 5 steps) on 16 vCPUs (AMD EPYC), summing to 47 s.", "r²SCAN single point with band energies (12 atoms, 256 k-points, bands at 150 k-points): 13 s on 16 vCPUs (AMD EPYC).", "Together these used 52 vCPU-minutes."]}}